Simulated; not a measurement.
{"formula": "C4H6ClCuN10", "space_group": "P2/c", "property": "Seebeck coefficient against doping and temperature", "of": {"carriers": "electrons"}, "method": {"name": "Boltzmann equation at a constant relaxation time, on HSE06's bands with spin–orbit coupling, as our own script fitted them to its levels and r²SCAN's", "program": "The DFT code and BoltzTraP2 26.3.1", "known_error": "In our tests on 16 doped crystals with gaps under 1 eV in r²SCAN, it missed 66 measured coefficients by 20 μV/K in the median, and nine in ten by under 70."}, "notes": ["BoltzTraP2 interpolated the bands from 43 k-points that symmetry leaves distinct, and misses further points near the edges by about 4 meV.", "Each mass is that of one parabolic band with as many electrons and the same conductivity or Seebeck coefficient. Those are of the electrons alone, and count the undoped crystal's own among them.", "While one sign of carrier conducts, the coefficient depends on how the relaxation time changes with energy, and not on its length. The second set of values has scattering in proportion to the density of states, which in doped crystals missed measurements by more, nearly always falling short, and sometimes had the wrong sign.", "The highest power factor is sought among the dopings of 10¹⁷ to 10²¹ per cm³ that give the coefficient the carriers' own sign, and leave the Fermi level within 0.5 eV of the gap.", "Doping only moves the Fermi level in the static crystal's bands, which is crude at 10²¹ per cm³. Phonon drag and polarons are left out, and whether the crystal can be so doped or so heated isn't calculated.", "The remaining notes are on the crystal's structure and ground state.", "r²SCAN+rVV10 puts Cu's and Ag's filled d levels too high, so such a compound's gap is typically 0.6 to 1.1 eV too narrow, and can close."], "caution": "Some of these results are doubtful; see the notes after them.", "structure": {"cell": {"a": 8.542, "b": 6.125, "c": 9.855, "beta": 107.14}, "sites": [["Cu", "2e", 0, 0.2097, 0.25], ["C", "4g", 0.1748, 0.0786, 0.9652], ["C", "4g", 0.3228, 0.4006, 0.0996], ["N", "4g", 0.0538, 0.0735, 0.0281], ["N", "4g", 0.189, 0.0409, 0.3561], ["N", "4g", 0.2987, 0.2221, 0.9991], ["N", "4g", 0.3225, 0.0341, 0.825], ["N", "4g", 0.3883, 0.1927, 0.9106], ["H", "4g", 0.2132, 0.4974, 0.5712], ["H", "4g", 0.3411, 0.3338, 0.2055], ["H", "4g", 0.4288, 0.494, 0.094], ["Cl", "2e", 0, 0.5667, 0.25]], "relaxed_in": "r²SCAN+rVV10", "starting_structure": "a measured one from the Crystallography Open Database"}, "values": {"net_doping_per_cm3": [1e+18, 1e+19, 1e+20, 1e+21], "seebeck_coefficient_microvolt_per_K": {"300 K": [-682, -484, -286, -92], "600 K": [-733, -534, -336, -134], "900 K": [-583, -551, -354, -150]}, "seebeck_coefficient_with_scattering_by_density_of_states_microvolt_per_K": {"300 K": [-637, -439, -243, -58], "600 K": [-705, -507, -308, -110], "900 K": [-585, -532, -336, -132]}, "seebeck_coefficient_by_axis_microvolt_per_K": {"best conducting": {"300 K": [-688, -490, -292, -101], "600 K": [-742, -543, -345, -144], "900 K": [-619, -559, -362, -158]}, "second": {"300 K": [-674, -475, -276, -72], "600 K": [-714, -515, -316, -108], "900 K": [-541, -531, -335, -127]}, "third": {"300 K": [-664, -466, -274, -121], "600 K": [-748, -550, -352, -157], "900 K": [-349, -562, -370, -167]}}, "conductivity_over_relaxation_time_1e18_per_ohm_m_s": {"300 K": [0.0036, 0.035, 0.34, 2.5], "600 K": [0.002, 0.02, 0.19, 1.6], "900 K": [0.0016, 0.013, 0.13, 1.1]}, "conductivity_over_relaxation_time_by_axis_1e18_per_ohm_m_s": {"best conducting": {"300 K": [0.0064, 0.064, 0.62, 4.7], "600 K": [0.0038, 0.038, 0.37, 3.1], "900 K": [0.0032, 0.026, 0.26, 2.2]}, "second": {"300 K": [0.0039, 0.039, 0.37, 2.6], "600 K": [0.0019, 0.019, 0.18, 1.4], "900 K": [0.0015, 0.012, 0.11, 0.9]}, "third": {"300 K": [0.00037, 0.0037, 0.035, 0.24], "600 K": [0.00021, 0.0021, 0.021, 0.18], "900 K": [0.00023, 0.0015, 0.015, 0.13]}}, "undoped_seebeck_coefficient_microvolt_per_K": {"900 K": -38}, "undoped_seebeck_coefficient_with_scattering_by_density_of_states_microvolt_per_K": {"900 K": -89}, "undoped_seebeck_coefficient_by_axis_microvolt_per_K": {"best conducting": {"900 K": -131}, "second": {"900 K": 34}, "third": {"900 K": 410}}, "undoped_conductivity_over_relaxation_time_1e18_per_ohm_m_s": {"900 K": 0.00096}, "undoped_conductivity_over_relaxation_time_by_axis_1e18_per_ohm_m_s": {"best conducting": {"900 K": 0.0017}, "second": {"900 K": 0.00092}, "third": {"900 K": 0.00021}}, "undoped_carriers_of_each_sign_per_cm3": {"900 K": 3.9e+17}, "fermi_level_above_the_conduction_band_bottom_eV": {"300 K": [-0.15, -0.09, -0.03, 0.04], "600 K": [-0.36, -0.24, -0.12, 0.01], "900 K": [-0.58, -0.41, -0.23, -0.04]}, "conductivity_mass_in_electron_masses": {"300 K": [7.9, 8.0, 8.2, 11], "600 K": [14, 14, 15, 18], "900 K": [21, 21, 22, 26]}, "seebeck_mass_in_electron_masses": {"300 K": [4.3, 4.3, 4.2, 3.2], "600 K": [3.2, 3.2, 3.1, 2.6], "900 K": [2.5, 2.5, 2.4, 2.0]}, "highest_power_factor_over_relaxation_time_1e10_W_per_m_K2_s": {"300 K": 3.5, "600 K": 3.3, "900 K": 2.7}, "doping_at_that_power_factor_per_cm3": {"300 K": 3e+20, "600 K": 5e+20, "900 K": 6e+20}, "seebeck_coefficient_at_that_power_factor_microvolt_per_K": {"300 K": -188, "600 K": -199, "900 K": -202}, "gap_of_these_bands_eV": 1.34}, "ground_state": {"method": "r²SCAN+rVV10", "program": "dft", "energy_above_hull_meV_per_atom": 385, "magnetic_order": "none"}, "notes_on_the_results": {"notes": ["The electrons are so heavy that they may hop rather than move in bands, which the calculation assumes.", "The bands are r²SCAN's, corrected by a fit to HSE06's own levels at 60 k-points. Near the edges the fit misses a point that is left out of it by about 20 meV, on average.", "The bands have a gap of 1.34 eV, against a gap of 0.45 eV in r²SCAN with spin–orbit coupling.", "Within 0.3 eV of their bottom, the conduction bands have minima at the zone-boundary point k = (0.5, 0, 0) (one valley). Here k is in the reciprocal axes of the conventional cell. Near the valence band's top the fit misses one of HSE06's own levels by 68 meV. Valleys with a barrier of under 15 meV between them count as one.", "The undoped crystal's own electrons and holes change the coefficient by 10 μV/K or more up to 10¹⁸ per cm³ at 900 K, and the second set's often at heavier doping and lower temperature too. Those values hang on the gap, and on giving electrons and holes the same relaxation time.", "The undoped values hang on the gap, and the coefficient above all on the assumption that electrons and holes have the same relaxation time. At 300 and 600 K the gap is too wide for the sums to give them.", "The values without an axis are for grains of all orientations side by side. In so low a symmetry the axes are the conductivity's principal ones, which are found anew at each doping and temperature. It can conduct under 5% as well along the third as it does at best, so the coefficient there is of little use, and a few carriers of the other sign can set it."]}, "run_times": {"this_property": ["r²SCAN single point, 2 runs (44 atoms): 9 s (24 k-points) and 12 s (80 k-points) on 16 vCPUs (AMD EPYC).", "r²SCAN single point with band energies, 2 runs (44 atoms, 48 k-points): 10 s (bands at 17 k-points) and 26 s (bands at 99 k-points) on 16 vCPUs (AMD EPYC).", "r²SCAN+SOC single point with band energies, 7 runs (44 atoms, 36 k-points): from 28 s (bands at 5 k-points) to 83 s (bands at 73 k-points) on 16 vCPUs (Intel Xeon), summing to 6.7 min.", "Gaussian-process model of a hybrid's correction to the bands, 5 runs: 1 to 2 s each on 4 vCPUs (AMD EPYC), summing to 8 s.", "HSE06+SOC single point with band energies, 9 runs (44 atoms, 12 k-points, bands at 6 k-points, light settings): 2.3 to 4.0 min each on 32 vCPUs (Intel Xeon), summing to 28 min.", "BoltzTraP2, band interpolation and Boltzmann transport (44 atoms, 10 bands, 43 irreducible k-points): 8 s on 4 vCPUs (AMD EPYC).", "BoltzTraP2, band interpolation and search for valleys (44 atoms, 10 bands, 43 irreducible k-points): 4 s on 4 vCPUs (AMD EPYC).", "Together these used 17 vCPU-hours."]}}